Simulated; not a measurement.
{"formula": "LuCrO2", "space_group": "P2/c", "property": "Bader charges", "method": {"name": "r²SCAN+U (U = 1 eV on Cr), with Bader's analysis of the density", "program": "our DFT code", "known_error": "In our tests on over 100 crystals, our DFT code's and VASP's mean charges of an element differed by 0.01 e in the median, and by about 0.3 e at most, in perchlorates, where our DFT code's match a calculation with all the electrons."}, "notes": ["A Bader charge is not an oxidation state: in a salt it's usually smaller, and in an alloy it also counts how the atoms share the space.", "Our own script averages the atoms' charges, and gives any maximum of the density on a bond between two like atoms of a non-metal or metalloid to those atoms.", "The remaining notes are on the crystal's structure and ground state.", "A non-collinear magnetic order, of which none was calculated, may be lower.", "In our tests on oxides, the gap in r²SCAN with a U missed measured ones by 0.5 eV on average, and was about as often too wide as too narrow.", "r²SCAN+U can choose the wrong magnetic order, or give one to a crystal that really has none."], "caution": "The crystal's structure or ground state is in some doubt; see the notes after the results.", "values": {"mean_charges_e": {"Lu": 2.18, "Cr": 0.71, "O": -1.45}, "mean_basin_volumes_Å3": {"Lu": 11.8, "Cr": 20.1, "O": 14.1}}, "structure": {"cell": {"a": 6.365, "b": 3.387, "c": 5.868, "beta": 107.86}, "sites": [["Lu", "2e", 0, 0.2493, 0.25], ["Cr", "2f", 0.5, 0.719, 0.25], ["O", "4g", 0.1755, 0.2514, 0.6417]], "relaxed_in": "r²SCAN+U (U = 1 eV on Cr)", "starting_structure": "a calculated one from the Alexandria database"}, "ground_state": {"method": "r²SCAN+U", "program": "our DFT code", "energy_above_hull_meV_per_atom": 236, "magnetic_order": "antiferromagnetic"}, "notes_on_the_results": {"notes": ["The remaining notes are on the crystal's structure and ground state.", "The crystal's relaxation began in space group R-3m with 4 atoms in the primitive cell, and didn't keep that symmetry.", "The lowest calculated mixture of competing phases rests on the fitted energy of Cr, with which that metal's compounds are usually off by 0.1 eV for each of its atoms, and seldom by over 0.3. Alloys and other metal-rich compounds of Cr are left out in r²SCAN+U, and one of them might lower the mixture."]}, "run_times": {"this_property": ["Our DFT code, r²SCAN+U single point with Bader charges (16 atoms, 160 k-points, spin-polarised): 50 s on 16 vCPUs (Intel Xeon)."]}}